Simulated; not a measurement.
{"formula": "SrCN2", "space_group": "Pnma", "property": "infrared spectrum", "method": {"name": "r²SCAN, from the harmonic vibrations at Γ and the Born charges", "program": "dft", "known_error": "In our tests of r²SCAN on 200 measured infrared and Raman lines of 41 crystals, half of the frequencies were within 1.6% and nine in ten within 7%, soft ones worst, but no intensity was compared with a measurement."}, "notes": ["By symmetry, the optical modes are 8Ag + 4B1g + 8B2g + 4B3g, seen in Raman spectra alone; 7B1u + 3B2u + 7B3u, seen in infrared spectra alone; and 4Au, seen in neither.", "Only a few kinds of bond are examined in naming a mode's motion, so it may also stretch others.", "The lines are at their harmonic, transverse frequencies. Stability away from Γ wasn't calculated. Intensities are areas, averaged over directions and for a mole of the formula as it's written. A relative one has the largest as 100, and is null where symmetry forbids the line. Brackets give the direction of the field that is absorbed. Only the main shares of the kinetic energy are given.", "The remaining notes are on the crystal's structure and ground state.", "The gap in r²SCAN is typically 20 to 30% too narrow, by our tests."], "structure": {"cell": {"a": 12.448, "b": 3.966, "c": 5.401}, "sites": [["Sr", "4c", 0.1308, 0.25, 0.1131], ["C", "4c", 0.377, 0.25, 0.1143], ["N", "4c", 0.3274, 0.25, 0.9168], ["N", "4c", 0.4234, 0.25, 0.3151]], "relaxed_in": "r²SCAN", "starting_structure": "a calculated one from the Materials Project"}, "values": {"infrared_active_lines": 17, "strongest_line_cm-1": 2055, "its_intensity_km_per_mol": 2087, "total_intensity_km_per_mol": 3519, "highest_polar_longitudinal_frequency_cm-1": 2160, "lines": [{"frequency_cm-1": 51, "symmetry": "Au", "relative_intensity": null, "raman_active": false, "kinetic_energy": "Sr 72%, N 19%"}, {"frequency_cm-1": 57, "symmetry": "Ag", "relative_intensity": null, "raman_active": true, "kinetic_energy": "Sr 76%, N 16%"}, {"frequency_cm-1": 61, "symmetry": "B3g", "relative_intensity": null, "raman_active": true, "kinetic_energy": "Sr 73%, N 19%"}, {"frequency_cm-1": 66, "symmetry": "B3u (∥ a)", "relative_intensity": 0, "raman_active": false, "kinetic_energy": "Sr 70%, N 21%"}, {"frequency_cm-1": 78, "symmetry": "B1g", "relative_intensity": null, "raman_active": true, "kinetic_energy": "Sr 76%, N 17%"}, {"frequency_cm-1": 89, "symmetry": "B2g", "relative_intensity": null, "raman_active": true, "kinetic_energy": "Sr 75%, N 17%"}, {"frequency_cm-1": 116, "symmetry": "B1u (∥ c)", "relative_intensity": 0, "raman_active": false, "kinetic_energy": "Sr 86%"}, {"frequency_cm-1": 136, "symmetry": "B2g", "relative_intensity": null, "raman_active": true, "kinetic_energy": "Sr 85%"}, {"frequency_cm-1": 141, "symmetry": "Ag", "relative_intensity": null, "raman_active": true, "kinetic_energy": "Sr 85%"}, {"frequency_cm-1": 196, "symmetry": "Ag", "relative_intensity": null, "raman_active": true, "kinetic_energy": "N 57%, Sr 26%, C 18%", "motion": "shifts CN₂ groups"}, {"frequency_cm-1": 199, "symmetry": "B3u (∥ a)", "relative_intensity": 6, "raman_active": false, "kinetic_energy": "N 47%, Sr 36%, C 18%", "motion": "shifts CN₂ groups"}, {"frequency_cm-1": 203, "symmetry": "B2g", "relative_intensity": null, "raman_active": true, "kinetic_energy": "N 55%, Sr 24%, C 21%", "motion": "shifts CN₂ groups"}, {"frequency_cm-1": 204, "symmetry": "B1u (∥ c)", "relative_intensity": 9, "raman_active": false, "kinetic_energy": "N 55%, Sr 27%, C 18%", "motion": "shifts CN₂ groups"}, {"frequency_cm-1": 204, "symmetry": "B2u (∥ b)", "relative_intensity": 9, "raman_active": false, "kinetic_energy": "N 47%, Sr 30%, C 22%", "motion": "shifts CN₂ groups"}, {"frequency_cm-1": 209, "symmetry": "Au", "relative_intensity": null, "raman_active": false, "kinetic_energy": "N 50%, Sr 27%, C 23%", "motion": "shifts CN₂ groups"}, {"frequency_cm-1": 210, "symmetry": "B3g", "relative_intensity": null, "raman_active": true, "kinetic_energy": "N 50%, Sr 26%, C 25%", "motion": "shifts CN₂ groups"}, {"frequency_cm-1": 214, "symmetry": "B1g", "relative_intensity": null, "raman_active": true, "kinetic_energy": "N 51%, C 25%, Sr 23%", "motion": "shifts CN₂ groups"}, {"frequency_cm-1": 222, "symmetry": "B3u (∥ a)", "relative_intensity": 5, "raman_active": false, "kinetic_energy": "N 51%, Sr 26%, C 23%", "motion": "shifts CN₂ groups"}, {"frequency_cm-1": 228, "symmetry": "Au", "relative_intensity": null, "raman_active": false, "kinetic_energy": "N 98%", "motion": "turns CN₂ groups"}, {"frequency_cm-1": 230, "symmetry": "B1g", "relative_intensity": null, "raman_active": true, "kinetic_energy": "N 100%", "motion": "turns CN₂ groups"}, {"frequency_cm-1": 234, "symmetry": "Ag", "relative_intensity": null, "raman_active": true, "kinetic_energy": "N 61%, C 29%", "motion": "shifts CN₂ groups"}, {"frequency_cm-1": 235, "symmetry": "B3g", "relative_intensity": null, "raman_active": true, "kinetic_energy": "N 99%", "motion": "turns CN₂ groups"}, {"frequency_cm-1": 236, "symmetry": "B2u (∥ b)", "relative_intensity": 0, "raman_active": false, "kinetic_energy": "N 98%", "motion": "turns CN₂ groups"}, {"frequency_cm-1": 238, "symmetry": "B2g", "relative_intensity": null, "raman_active": true, "kinetic_energy": "N 77%, C 21%", "motion": "shifts CN₂ groups"}, {"frequency_cm-1": 244, "symmetry": "B1u (∥ c)", "relative_intensity": 3, "raman_active": false, "kinetic_energy": "N 70%, C 24%", "motion": "shifts CN₂ groups"}, {"frequency_cm-1": 258, "symmetry": "Ag", "relative_intensity": null, "raman_active": true, "kinetic_energy": "N 94%", "motion": "turns CN₂ groups"}, {"frequency_cm-1": 310, "symmetry": "B1u (∥ c)", "relative_intensity": 0, "raman_active": false, "kinetic_energy": "N 77%", "motion": "turns CN₂ groups"}, {"frequency_cm-1": 311, "symmetry": "B2g", "relative_intensity": null, "raman_active": true, "kinetic_energy": "N 75%", "motion": "turns CN₂ groups"}, {"frequency_cm-1": 335, "symmetry": "B3u (∥ a)", "relative_intensity": 0, "raman_active": false, "kinetic_energy": "N 100%", "motion": "turns CN₂ groups"}, {"frequency_cm-1": 664, "symmetry": "Au", "relative_intensity": null, "raman_active": false, "kinetic_energy": "C 67%, N 33%", "motion": "bends CN₂ groups"}, {"frequency_cm-1": 665, "symmetry": "B2u (∥ b)", "relative_intensity": 2, "raman_active": false, "kinetic_energy": "C 67%, N 33%", "motion": "bends CN₂ groups"}, {"frequency_cm-1": 665, "symmetry": "B1g", "relative_intensity": null, "raman_active": true, "kinetic_energy": "C 67%, N 33%", "motion": "bends CN₂ groups"}, {"frequency_cm-1": 666, "symmetry": "B3g", "relative_intensity": null, "raman_active": true, "kinetic_energy": "C 67%, N 32%", "motion": "bends CN₂ groups"}, {"frequency_cm-1": 675, "symmetry": "B3u (∥ a)", "relative_intensity": 1, "raman_active": false, "kinetic_energy": "C 69%, N 31%", "motion": "bends CN₂ groups"}, {"frequency_cm-1": 679, "symmetry": "B1u (∥ c)", "relative_intensity": 1, "raman_active": false, "kinetic_energy": "C 66%, N 34%", "motion": "bends CN₂ groups"}, {"frequency_cm-1": 680, "symmetry": "Ag", "relative_intensity": null, "raman_active": true, "kinetic_energy": "C 67%, N 33%", "motion": "bends CN₂ groups"}, {"frequency_cm-1": 683, "symmetry": "B2g", "relative_intensity": null, "raman_active": true, "kinetic_energy": "C 66%, N 34%", "motion": "bends CN₂ groups"}, {"frequency_cm-1": 1296, "symmetry": "B3u (∥ a)", "relative_intensity": 0, "raman_active": false, "kinetic_energy": "N 100%", "motion": "stretches C–N symmetrically"}, {"frequency_cm-1": 1296, "symmetry": "B1u (∥ c)", "relative_intensity": 0, "raman_active": false, "kinetic_energy": "N 100%", "motion": "stretches C–N symmetrically"}, {"frequency_cm-1": 1297, "symmetry": "Ag", "relative_intensity": null, "raman_active": true, "kinetic_energy": "N 100%", "motion": "stretches C–N symmetrically"}, {"frequency_cm-1": 1297, "symmetry": "B2g", "relative_intensity": null, "raman_active": true, "kinetic_energy": "N 100%", "motion": "stretches C–N symmetrically"}, {"frequency_cm-1": 2022, "symmetry": "Ag", "relative_intensity": null, "raman_active": true, "kinetic_energy": "C 71%, N 29%", "motion": "stretches C–N antisymmetrically"}, {"frequency_cm-1": 2042, "symmetry": "B3u (∥ a)", "relative_intensity": 31, "raman_active": false, "kinetic_energy": "C 71%, N 28%", "motion": "stretches C–N antisymmetrically"}, {"frequency_cm-1": 2055, "symmetry": "B1u (∥ c)", "relative_intensity": 100, "raman_active": false, "kinetic_energy": "C 71%, N 29%", "motion": "stretches C–N antisymmetrically"}, {"frequency_cm-1": 2059, "symmetry": "B2g", "relative_intensity": null, "raman_active": true, "kinetic_energy": "C 70%, N 30%", "motion": "stretches C–N antisymmetrically"}]}, "ground_state": {"method": "r²SCAN", "program": "dft", "energy_above_hull_meV_per_atom": 0, "magnetic_order": "none"}, "notes_on_the_results": {"notes": ["The Born charges, as means over directions and each element's atoms, are 2.49 for Sr, 1.25 for C and −1.87 for N. A line's dipole needn't follow from the mean Born charges, since their principal values run from −0.23 to 4.20 for C and from −3.30 to −1.09 for N."]}, "run_times": {"this_property": ["r²SCAN DFPT Γ-point phonons, permittivity and Born charges with their ground state (16 atoms, 40 k-points, further k-points of its own for the field's response): 26 s on 16 vCPUs (AMD EPYC)."]}}